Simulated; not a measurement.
{"formula": "Ga2TeSe2", "space_group": "I4_1md", "property": "surface energy and band edges", "of": {"face": "(1 0 1)", "terminations": ["Te, with Se at 0.76 Å, Te at 1.50 Å and 2 Ga at 2.41 Å beneath it as cut", "Ga, with 3 Se at 1.50 Å beneath it as cut"]}, "method": {"name": "r²SCAN+rVV10 on a slab", "program": "dft"}, "notes": ["The cut breaks 2.1 Ga–Se (2.41 Å) and 2.1 Ga–Te (2.57 Å) bonds per nm², for the two new faces together.", "The slab's two sides differ, so its energy and stress are their means, and any pair of numbers is in the order of the terminations.", "The slab is bare and stoichiometric. A learned potential (PET-OMat) chose its cut.", "The values leave out spin–orbit coupling.", "The remaining notes are on the crystal's structure and ground state.", "The gap in r²SCAN+rVV10 is typically 20 to 30% too narrow, by our tests.", "With spin–orbit coupling a gap in r²SCAN+rVV10 is usually too narrow, so it needn't be nearer the real one than the gap without."], "caution": "Some of these results are doubtful; see the notes after them.", "structure": {"cell": {"a": 7.279, "c": 10.672}, "sites": [["Ga", "8b", 0, 0.2252, 0], ["Te", "4a", 0, 0, 0.5994], ["Se", "8b", 0, 0.2497, 0.2256]], "relaxed_in": "r²SCAN+rVV10", "starting_structure": "a calculated one from the Materials Project", "slab": {"atoms": 40, "thickness_A": 24.1, "surface_cell": {"a": 7.28, "b": 7.41, "gamma": 119.4}}}, "values": {"mean_surface_energy_J_per_m2": null, "ionisation_energy_eV": null, "electron_affinity_eV": null}, "ground_state": {"method": "r²SCAN+rVV10", "program": "dft", "energy_above_hull_meV_per_atom": 0, "magnetic_order": "none"}, "notes_on_the_results": {"notes": ["As cut, the slab has an electric field inside, from a polar cut or from charge that passes between its sides, and it wasn't relaxed. Another termination of this face needn't have one. Such a field tilts a slab's levels, and makes its energy depend on its thickness. So its figures are unreliable, and none is given as a value."], "on_the_method": {"known_error": "None applies, since it gives no value."}}, "run_times": {"this_property": ["The learned potential PET-OMat, first guess at the structure, which DFT may not use (10 atoms): 10 s on 4 vCPUs (AMD EPYC).", "The learned potential PET-OMat, screening and relaxations of candidate slabs, 3 runs (at most 128 atoms): from 1.8 min (1 face) to 11 min (12 faces) on 16 vCPUs, summing to 15 min.", "r²SCAN+rVV10 single point, 7 runs: from 24 s (10 atoms, 45 k-points) to 4.4 min (10 atoms, 704 k-points) on 4 vCPUs, summing to 9.6 min.", "r²SCAN+rVV10 single point, 4 runs: from 94 s (80 atoms, 6 k-points, cell with vacuum) to 23 min (80 atoms, 40 k-points, cell with vacuum) on 16 vCPUs, summing to 35 min.", "r²SCAN+rVV10 relaxation in a fixed cell, 6 runs (cell with vacuum): from 2.6 min (60 atoms, 6 k-points, 8 steps) to 7.7 min (80 atoms, 15 k-points, 9 steps) on 16 vCPUs (AMD EPYC), summing to 28 min.", "r²SCAN+rVV10 single point, 12 runs: from 25 s (40 atoms, 9 k-points, cell with vacuum) to 6.3 min (80 atoms, 40 k-points, cell with vacuum) on 16 vCPUs (AMD EPYC), summing to 31 min.", "r²SCAN+rVV10 single point, 3 runs: from 17 s (10 atoms, 45 k-points) to 35 s (20 atoms, 30 k-points) on 4 vCPUs (AMD EPYC), summing to 81 s.", "r²SCAN+rVV10 single point with band energies, 2 runs (cell with vacuum): 73 s (40 atoms, 9 k-points, bands at 20 k-points) and 9.1 min (80 atoms, 40 k-points, bands at 17 k-points) on 16 vCPUs (AMD EPYC).", "r²SCAN+rVV10 single point with band energies (10 atoms, 75 k-points, bands at 1 k-point): 11 s on 4 vCPUs (AMD EPYC).", "HSE06 single point with band energies (10 atoms, 75 k-points, bands at 1 k-point): 30 s on 16 vCPUs (AMD EPYC).", "HSE06 single point, 3 runs (cell with vacuum): from 52 s (30 atoms, 4 k-points) to 12 min (60 atoms, 6 k-points) on 16 vCPUs (AMD EPYC), summing to 25 min.", "r²SCAN+rVV10 relaxation in a fixed cell (30 atoms, 9 k-points, cell with vacuum, 5 steps): 1.9 min on 4 vCPUs (AMD EPYC 9R45).", "r²SCAN+rVV10 relaxation in a fixed cell (40 atoms, 9 k-points, cell with vacuum, 6 steps): 51 s on 16 vCPUs (AMD EPYC).", "r²SCAN+rVV10 single point with band energies (10 atoms, 3×3×3 k-mesh, bands at 1 k-point): 5 s on 4 vCPUs (AMD EPYC 9R45).", "Together these used 39 vCPU-hours.", "These runs were for 5 cuts of its faces together."]}}